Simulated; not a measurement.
{"formula": "RbFeS2", "space_group": "C2/c", "property": "Bader charges", "method": {"name": "r²SCAN+rVV10, with Bader's analysis of the density", "program": "our DFT code", "known_error": "In our tests on over 100 crystals, our DFT code's and VASP's mean charges of an element differed by 0.01 e in the median, and by about 0.3 e at most, in perchlorates, where our DFT code's match a calculation with all the electrons."}, "notes": ["A Bader charge is not an oxidation state: in a salt it's usually smaller, and in an alloy it also counts how the atoms share the space.", "Our own script averages the atoms' charges, and gives any maximum of the density on a bond between two like atoms of a non-metal or metalloid to those atoms.", "The remaining notes are on the crystal's structure and ground state.", "Without a U, the gap in r²SCAN+rVV10 of a compound with moments on an open d shell can be several times too narrow.", "r²SCAN+rVV10 can choose the wrong magnetic order, or give one to a crystal that really has none."], "structure": {"cell": {"a": 7.14, "b": 11.604, "c": 5.44, "beta": 112.36}, "sites": [["Rb", "4e", 0, 0.1442, 0.25], ["Fe", "4e", 0, 0.5026, 0.25], ["S", "8f", 0.191, 0.3935, 0.0997]], "relaxed_in": "r²SCAN+rVV10", "starting_structure": "a calculated one from the Materials Project"}, "values": {"mean_charges_e": {"Rb": 0.84, "Fe": 1.1, "S": -0.97}, "mean_basin_volumes_Å3": {"Rb": 27.8, "Fe": 11.5, "S": 32.5}}, "ground_state": {"method": "r²SCAN+rVV10", "program": "our DFT code", "energy_above_hull_meV_per_atom": 0, "magnetic_order": "antiferromagnetic"}, "run_times": {"this_property": ["Our DFT code, r²SCAN+rVV10 single point with Bader charges (8 atoms, 192 k-points, spin-polarised): 36 s on 16 vCPUs (AMD EPYC)."]}}